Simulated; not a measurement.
{"formula": "CsAcNb2O7", "space_group": "P4/mmm", "property": "orbital make-up of the electronic states", "method": {"name": "r²SCAN, with Löwdin's projections of the states", "program": "our DFT code", "known_error": "In our tests on 61 crystals, our DFT code and VASP agreed within 0.05 eV on a centre and 1 point on a share nine times in ten, but another choice of orbitals often changes a share by 10 to 60% of itself, and typically moves a centre by 0.1 eV, or by 0.3 for an early metal's d and 0.7 for a metal's p."}, "notes": ["Our DFT code projects the states on free atoms' orbitals, made orthogonal by Löwdin's method, and our own script averages over energy, so counts and shares are approximate.", "A shell's centre is the mean energy of the middle 80% of its filled states, over all its element's atoms, and its marks are the means around their 10% and 90% points. Its count includes its share of the bonds, so a formally empty shell has one too.", "What a shell has below the lowest energy that is counted, as in the 2s bands of N, O and F, is left out, so its count can be short.", "Energies are from the valence-band top, and states are counted down to −12 eV, or −17 for Cs 5p. A shell may have gaps between its marks, so its centre is a mean and needn't be a level. Weight in a distant band can pull a mark far out, and the centre too.", "The shares of the highest filled and the lowest empty state are means over any states that are degenerate with them. Those within 0.3 eV can differ, since a flatter band nearby can outweigh that state.", "The rest of the states lies in shells that aren't named, such as most elements' outer s, or in no orbital, as between the atoms. Most metals' empty p shells aren't projected on, so their neighbours' counts and shares take in part of that weight.", "The empty d shell of Cs isn't projected on, so the other atoms' shares take in part of that weight.", "The d shell of Ac is wide enough to take in part of the neighbours' states, so its weight in the filled states can be too high.", "The f shell of Ac is empty in the free atom, so its count is mixed in from other states, and its weight in the filled states depends much on the projection.", "These states are calculated without spin–orbit coupling, which would split Cs 5p.", "The remaining notes are on the crystal's structure and ground state.", "The gap in r²SCAN is typically 20 to 30% too narrow, by our tests."], "values": {"filled_shells": {"Cs 5p": {"electrons_per_atom": 6.0, "centre_eV": -6.58, "lower_mark_eV": -7.1, "upper_mark_eV": -5.8}, "Ac 6d": {"electrons_per_atom": 1.0, "centre_eV": -2.65, "lower_mark_eV": -4.6, "upper_mark_eV": -0.8}, "Ac 5f": {"electrons_per_atom": 0.4, "centre_eV": -2.16, "lower_mark_eV": -4.5, "upper_mark_eV": -0.4}, "Nb 4d": {"electrons_per_atom": 2.5, "centre_eV": -3.71, "lower_mark_eV": -5.1, "upper_mark_eV": -2.0}, "O 2p": {"electrons_per_atom": 4.8, "centre_eV": -2.28, "lower_mark_eV": -4.5, "upper_mark_eV": -0.5}}, "shares_within_0.3_eV_of_the_valence_band_top_percent": {"O 2p": 93, "Ac 5f": 2, "Ac 6d": 1, "Nb 4d": 1, "the rest": 3}, "shares_within_0.3_eV_of_the_conduction_band_bottom_percent": {"Nb 4d": 94, "O 2p": 3, "Ac 6d": 1, "Ac 5f": 1, "the rest": 1}, "shares_of_the_highest_filled_state_percent": {"O 2p": 94, "Ac 5f": 3, "the rest": 3}, "shares_of_the_lowest_empty_state_percent": {"Nb 4d": 98, "Ac 6d": 2}}, "structure": {"cell": {"a": 3.925, "c": 11.438}, "sites": [["Cs", "1a", 0, 0, 0], ["Ac", "1b", 0, 0, 0.5], ["Nb", "2h", 0.5, 0.5, 0.2959], ["O", "1d", 0.5, 0.5, 0.5], ["O", "2h", 0.5, 0.5, 0.1414], ["O", "4i", 0, 0.5, 0.3312]], "relaxed_in": "r²SCAN", "starting_structure": "a calculated one, made by putting other elements into a structure from the Materials Project or the Crystallography Open Database and relaxing it with the learned potential PET-OMat"}, "ground_state": {"method": "r²SCAN", "program": "our DFT code", "energy_above_hull_meV_per_atom": 0, "magnetic_order": "none"}, "notes_on_the_results": {"notes": ["The highest energy at which Cs 5p holds most of the states is −5.88 eV, and the next band begins 0.50 eV above that."]}, "run_times": {"this_property": ["Our DFT code, r²SCAN single point with density of states (11 atoms, 147 k-points, 980-point k-mesh for the density of states): 13 s on 16 vCPUs (Intel Xeon)."]}}